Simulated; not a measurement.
{"subject": "Segregation of B as an interstitial to the (101)[010] symmetric tilt boundary of CuAl2 (θ phase)", "series": ["Guests as interstitials at the (101)[010] symmetric tilt boundary of CuAl2 (θ phase), in which the guest changes", "B as an interstitial at the grain boundaries of CuAl2 (θ phase), in which the boundary changes"], "method": "Plane-wave PAW r²SCAN, at a cutoff of 450 eV, with no spin–orbit coupling, zero-point energy or entropy. The periodic cell has 168 sites and one guest for every 0.92 nm² of the boundary, 9.8 Å from its images. Its size is fixed, and its second boundary, whose atoms are held, is 13.3 Å away. The learned potential PET-MAD proposed forms at the boundary from 66 starts. r²SCAN relaxed 6 of those forms, mostly the likeliest to be lowest. The perfect crystal, in a cell of 96 sites, was searched likewise. Throughout, the perfect crystal included, the guest is an added atom. It may prefer another sort of site, which isn't compared here. A guest beside a vacancy wasn't tried, and a large one may lie lower there. Relaxations ran to 0.015 eV/Å, looser than the program's default, on 4 k-points with a Gaussian smearing of 0.25 eV. Each energy is a single point on 23 k-points, at a smearing of 0.15 eV, with a search for lower electronic states, extrapolated to no smearing. In those the program solves a few k-points and interpolates to the rest, which isn't its default, and the search's trials take a coarser mesh. The other cells' meshes are about as dense. The other methods are such single points on r²SCAN's lowest structures, scaled to their own volume of CuAl2: PBEsol (360 eV, lengths × 1.0011) and RPBE (360 eV, lengths × 1.0199). Neighbours are an element's atoms up to 1.25 times as far as its nearest. A Bader charge is left out where the program warned that the basins are ill-defined. A segregation energy is a form's energy less that of the guest's lowest form in the perfect crystal, so a negative one means that the boundary binds it. Whether the guest would dissolve or precipitate isn't tested.", "known_errors": "In our tests on 6 cases in conducting compounds, twice the area moved the lowest segregation energy by 0.03 eV on average (3% of the mean size, and at most 0.05 eV), and the change in the work of separation by 0.02 eV on average (2% of the mean size, and at most 0.03 eV). Harder searches on other potentials found a form over 0.05 eV lower, in the bulk or at the boundary, in 1 of 20 random cases, and on the faces in 1 of 20. The wider cells were of NiAl, RuAl and TiN, the searches were in those, ZrN and TaN, and neither had a silicide or an antisite. An added guest in a conducting compound has many forms. ", "lab_check": "Too few measurements could be compared to pass or fail our segregation energies in conducting compounds. Against the only one, a loosely measured free energy in NiAl, r²SCAN bound the guest too strongly, by 438% of the measured size.", "clean_boundary": {"method": "r²SCAN", "crystal": "θ phase", "disorientation_deg": 77.37, "energy_J_m2": 0.232, "excess_volume_A": 0.16, "work_of_separation_J_m2": 2.21, "roomiest_hole_radius_A": 1.97, "roomiest_hole_radius_in_the_bulk_A": 1.85, "repeat_in_coincidence_cells": 1, "found_by": "A search of 2,770 trials on interatomic potentials, ranked by the learned PET-MAD, varied the grains' slide, the boundary's number of atoms and its repeat, at the crystal's composition. r²SCAN relaxed the lowest candidates, and this is the lowest of those that ended soundly, or the simplest that ties with it. Another form lies within 3% of its energy."}, "in_the_perfect_crystal": [{"form": "interstitial", "r²SCAN": {"nearest_site_of_the_clean_cell_A": 1.43, "guest_to_neighbours_A": {"Al": [2.01, 2.11, 2.11, 2.31, 2.38], "Cu": [2.34, 2.34]}, "guest_Voronoi_volume_A3": 10.2, "largest_move_of_the_host_A": 0.59, "guest_Bader_charge_e": -2.77}}, {"form": "interstitial", "r²SCAN": {"nearest_site_of_the_clean_cell_A": 1.49, "guest_to_neighbours_A": {"Al": [2.07, 2.12, 2.12, 2.43, 2.44], "Cu": [2.44, 2.44, 2.44, 2.45]}, "guest_Voronoi_volume_A3": 9.8, "largest_move_of_the_host_A": 0.58, "guest_Bader_charge_e": -2.59, "above_the_lowest_eV": 0.23}}], "at_the_boundary": [{"form": "interstitial, 1.5 Å from the plane", "such_places_per_nm2": 8.67, "r²SCAN": {"nearest_site_of_the_clean_cell_A": 1.64, "guest_to_neighbours_A": {"Al": [2.14, 2.17, 2.2, 2.29, 2.4], "Cu": [2.22, 2.32]}, "guest_Voronoi_volume_A3": 10.6, "largest_move_of_the_host_A": 0.55, "guest_Bader_charge_e": -2.59, "segregation_energy_eV": -0.39}}, {"form": "interstitial, 1.3 Å from the plane", "such_places_per_nm2": 8.67, "r²SCAN": {"nearest_site_of_the_clean_cell_A": 1.71, "guest_to_neighbours_A": {"Cu": [2.12, 2.25], "Al": [2.14, 2.16, 2.2, 2.27, 2.39]}, "guest_Voronoi_volume_A3": 10.4, "largest_move_of_the_host_A": 0.49, "segregation_energy_eV": 0.08}}, {"form": "interstitial, on the plane", "such_places_per_nm2": 4.34, "r²SCAN": {"nearest_site_of_the_clean_cell_A": 1.61, "guest_to_neighbours_A": {"Al": [2.04, 2.04, 2.15, 2.16, 2.21], "Cu": [2.25]}, "guest_Voronoi_volume_A3": 10.1, "largest_move_of_the_host_A": 0.44, "guest_Bader_charge_e": -3.06, "segregation_energy_eV": 0.16}}, {"form": "interstitial, on the plane", "such_places_per_nm2": 4.34, "r²SCAN": {"nearest_site_of_the_clean_cell_A": 1.75, "guest_to_neighbours_A": {"Al": [2.16, 2.16, 2.16, 2.24], "Cu": [2.25, 2.3, 2.31]}, "guest_Voronoi_volume_A3": 10.5, "largest_move_of_the_host_A": 0.51, "guest_Bader_charge_e": -2.27, "segregation_energy_eV": 0.21}}], "lowest_form": {"segregation_energy_eV": {"r²SCAN": -0.39, "PBEsol": -0.39, "RPBE": -0.3}, "agreement": "The methods agree on the sign. In r²SCAN, PBEsol and RPBE the boundary binds the guest. They span 0.09 eV, or 23% of the largest."}, "cohesion": {"method": "The cell is parted at the weakest cut that was found for the clean boundary (others may be as weak) by 13 Å of vacuum, with a dipole correction, and relaxed. The change in the work of separation is the guest's energy on the faces less that in its lowest form at the boundary (Rice and Wang's measure), so a positive one strengthens it and a negative one embrittles it. This is ideal brittle parting, with no plasticity, and it matters only as far as the guest gathers there. r²SCAN relaxed 5 of the potential's forms on the faces.", "lab_check": "Too few measurements could be compared to pass or fail our changes to cohesion in conducting compounds. r²SCAN had the right sign for 0 of 2 guests that mechanical tests find to strengthen NiAl's boundaries, or for 2 of 2 with the guest left where the cut finds it. No other compound was checked.", "with_the_guest_in_its_lowest_form_on_or_just_under_either_face": {"form": "added, 0.7 Å beneath the outermost plane of a face that ends in Al and Cu, though open to the vacuum, near a site of Al, whose atom it has pushed out", "r²SCAN": {"site_without_the_guest": {"neighbours": "3 Cu at a mean 2.50 Å and 6 Al at a mean 3.11 Å"}, "guest_off_that_site_A": 0.93, "guest_to_neighbours_A": {"Al": [2.14, 2.16, 2.17, 2.32], "Cu": [2.18, 2.31, 2.4]}, "largest_move_of_the_host_but_for_the_pushed_atom_A": 0.27, "guest_Bader_charge_e": -2.36, "change_in_work_function_eV": -0.07, "segregation_energy_eV": -0.4}, "change_in_work_of_separation_eV_per_guest": {"r²SCAN": 0.0, "PBEsol": 0.03, "RPBE": 0.04}, "at_this_coverage": {"r²SCAN": {"J_m2": 0.0, "percent_of_the_clean_work": 0.0}}, "agreement": "In r²SCAN, PBEsol and RPBE the value is within 0.05 eV of zero."}, "with_the_guest_left_where_that_cut_finds_it": {"form": "added, 0.8 Å beneath the outermost plane of a face that ends in Al and Cu, though open to the vacuum, near a site of Al, whose atom it has pushed out", "r²SCAN": {"site_without_the_guest": {"neighbours": "3 Cu at a mean 2.50 Å and 6 Al at a mean 3.11 Å"}, "guest_off_that_site_A": 0.98, "guest_to_neighbours_A": {"Al": [2.14, 2.15, 2.16, 2.28], "Cu": [2.18, 2.31, 2.58]}, "largest_move_of_the_host_but_for_the_pushed_atom_A": 0.34, "guest_Bader_charge_e": -2.39, "change_in_work_function_eV": -0.07, "segregation_energy_eV": -0.33}, "change_in_work_of_separation_eV_per_guest": {"r²SCAN": 0.06, "PBEsol": 0.09, "RPBE": 0.1}, "at_this_coverage": {"r²SCAN": {"J_m2": 0.01, "percent_of_the_clean_work": 0.5}}, "agreement": "The methods agree on the sign. In r²SCAN, PBEsol and RPBE it raises the work of this parting, which isn't the easiest. They span 0.04 eV, or 40% of the largest."}}, "structure": {"about": "The lowest form at the boundary, relaxed in r²SCAN, in Å, from the guest outwards. The boundary is normal to z.", "cell": [[9.002, -3.842, 0.0], [6.001, 7.685, 0.0], [0.0, 0.0, 26.559]], "atoms": "B 0.00 0.00 0.00; Al -0.41 0.67 1.99; Al 1.59 -1.11 -0.97; Al -0.36 0.47 -2.11; Cu 0.53 -1.65 1.40; Al 1.37 1.84 -0.05; Cu -2.22 0.52 -0.44; Al -1.47 -1.89 -0.16; Al 2.72 -0.47 1.46; Al -1.49 2.87 -0.89; Cu 0.66 -3.36 -0.50; Cu -2.40 -1.02 -2.38; Cu -2.46 2.10 1.51; Cu 3.64 0.53 -0.50; Cu 0.61 2.82 -2.34; Al -3.41 -0.35 1.49; Al -0.36 -2.56 -2.74; Al -0.45 3.55 1.52; Al -1.53 -1.86 3.09; Al 2.66 1.35 -2.70; Al 1.60 2.12 3.10; Al 1.47 -0.91 3.81; Cu -2.42 0.56 3.47; Cu 3.51 2.07 1.43; Al 1.56 -1.04 -3.91; Al 2.48 -3.32 1.46; Al -0.49 -4.13 1.45; Cu 0.65 4.34 -0.46; Cu 3.63 -1.03 -2.35; Cu 0.61 1.33 -4.23; Al -3.32 1.31 -2.70; Al -4.43 -1.04 -0.87; Cu 0.59 -3.23 3.39; Al 2.70 -3.41 -2.04; Al -4.38 1.98 -0.13; Al -1.47 -0.17 -4.61; Cu 3.63 0.57 3.43; Al -1.44 2.83 -3.90; Al -3.50 -3.34 1.46; Al -0.40 0.56 5.01; Al -1.53 2.89 3.88; Al -3.36 -3.36 -2.05; Al 4.52 2.82 -0.92; Cu 0.62 -4.88 -2.37; Cu -2.41 -2.52 -4.26; Cu 0.59 4.47 3.47; Al 5.52 0.52 1.49; Al 4.52 -1.85 3.09; Al -0.35 5.15 -2.70; Cu -5.45 -1.73 1.47; Al 1.52 -5.72 -0.09; Cu -2.43 -0.96 5.32; Al -4.45 -1.03 -3.91; Al 5.64 0.49 -2.05; Al -4.53 -0.94 3.86; Al 1.55 3.67 -4.57; Cu 0.57 2.90 5.31; Cu 3.61 -2.52 -4.23; Cu 0.59 -0.18 -6.10; Al -0.39 -2.44 5.64; Al 1.56 -4.01 -4.57; Al -0.36 -2.52 -5.78; Al 2.61 1.39 5.66; Cu 3.57 -0.95 5.29; Al 4.55 -0.17 -4.58; Al 2.65 1.32 -5.77; Al 2.59 -3.27 4.97; Al 4.48 2.89 3.82; Al 1.51 -5.62 3.04; Al 4.56 2.82 -3.91; Al -3.39 1.39 5.69; Al -0.36 2.18 -6.45; Al -3.37 1.34 -5.78; Al -3.39 -3.29 4.99; Al 1.52 -0.96 6.84; Cu 0.57 -4.78 5.28; Al 2.64 -1.66 -6.45; Cu 0.57 1.39 7.19; Al -3.37 -1.66 -6.46; Al 5.61 0.56 4.99; Cu -2.41 3.67 -6.12; Al -1.47 2.89 6.85; Al -1.48 -0.12 7.54; Cu -2.42 -4.02 -6.12; Al -0.40 5.26 5.67; Al -0.35 5.17 -5.77; Al -1.46 -0.15 -7.64; Cu 6.60 1.32 -4.25; Cu -2.43 -2.46 7.19; Cu -5.42 -0.17 -6.11; Cu 0.58 -1.65 -8.00; Al -4.47 -0.96 6.86; Cu 3.56 -2.45 7.18; Al 1.54 0.69 -8.30; Al 1.53 3.73 7.53; Al 1.54 3.68 -7.65; Al 1.53 -3.95 7.51; Cu -2.42 2.19 -8.00; Al 4.53 2.89 6.84; Al 1.54 -4.00 -7.64; Al 4.52 -0.11 7.52; Al 5.64 2.18 -6.45; Al 4.54 -0.16 -7.64; Al -1.46 -3.16 -8.31; Cu 3.58 2.19 -8.00; Al -0.39 -2.47 8.72; Cu 0.57 -0.13 9.06; Al 2.61 1.38 8.72; Al -3.39 1.38 8.72; Al -4.46 0.69 -8.31; Al -1.46 4.53 -8.31; Al -0.39 2.22 9.39; Al -0.32 2.20 -9.45; Cu -5.42 -1.65 -8.00; Cu 6.56 1.40 7.18; Al 2.61 -1.62 9.39; Al 2.68 -1.64 -9.45; Cu -2.43 3.72 9.06; Al -3.39 -1.62 9.39; Al -3.32 -1.65 -9.45; Al -0.39 5.23 8.71; Cu -2.46 0.67 -9.86; Cu -2.43 -3.97 9.06; Al -0.36 -0.78 -10.24; Cu 0.54 -3.17 -9.86; Cu 3.54 0.67 -9.86; Cu -5.44 -0.12 9.06; Al -1.47 -0.13 10.58; Cu 0.54 4.51 -9.86; Al 2.64 3.07 -10.24; Cu 0.57 -1.63 10.94; Al 5.61 2.22 9.39; Al -3.36 3.07 -10.24; Al 5.68 2.19 -9.45; Al 1.53 3.71 10.58; Al 1.54 0.70 11.25; Al 1.53 -3.98 10.58; Cu -2.43 2.21 10.94; Al 4.53 -0.13 10.58; Cu 3.57 2.21 10.94; Al -1.46 -3.14 11.25; Al 1.65 0.72 -11.81; Al -1.42 1.58 -11.81; Cu -2.38 -0.87 -11.81; Al -6.36 -0.78 -10.24; Al -4.46 0.70 11.25; Al 1.58 -2.26 -11.81; Cu 0.62 2.97 -11.81; Al -1.46 4.55 11.25; Al -1.35 -3.13 -11.81; Cu -5.43 -1.63 10.94; Cu 3.62 -0.87 -11.81; Al -0.33 2.21 12.38; Al -4.35 0.72 -11.81; Al -1.35 4.56 -11.81; Cu 0.62 -4.71 -11.81; Al 4.58 1.58 -11.81; Al 2.67 -1.63 12.38; Al -4.42 -2.26 -11.81; Al -3.33 -1.64 12.39; Cu -2.46 0.67 12.79; Cu 0.54 -3.17 12.79; Al -0.36 -0.78 13.18; Cu 3.54 0.67 12.79; Cu 0.54 4.51 12.79; Al 2.64 3.07 13.18; Al 5.67 2.21 12.38; Al -3.36 3.07 13.18; Al -6.36 -0.78 13.18"}, "run_times": ["relaxations with the learned potential PET-MAD, which propose the guest's sites, 3 runs (96 to 168 atoms): 154 to 514 s each on 16 vCPUs (AMD EPYC).", "r²SCAN relaxation, 31 runs (96 to 169 atoms): 84 to 555 s each on 8 vCPUs (AMD EPYC).", "r²SCAN single point, with a search for lower electronic states, in the DFT code, 3 runs (96 to 97 atoms): 322 to 406 s each on 8 vCPUs (AMD EPYC).", "PBEsol stresses of the perfect crystal, for its lattice, in the DFT code (6 atoms): 51 s on 16 vCPUs (AMD EPYC).", "PBEsol single point, with a search for lower electronic states, in the DFT code, 2 runs (96 to 97 atoms): 158 to 214 s each on 8 vCPUs (AMD EPYC).", "RPBE stresses of the perfect crystal, for its lattice, in the DFT code (6 atoms): 49 s on 16 vCPUs (AMD EPYC).", "RPBE single point, with a search for lower electronic states, in the DFT code, 2 runs (96 to 97 atoms): 138 to 186 s each on 8 vCPUs (AMD EPYC).", "r²SCAN single point, with a search for lower electronic states, in the DFT code, 6 runs (168 to 169 atoms): 26 to 43 s each on one H200.", "r²SCAN single point, with a search for lower electronic states, in the DFT code, 2 runs (169 atoms): 36 to 39 s each on one H100.", "PBEsol single point, with a search for lower electronic states, in the DFT code, 4 runs (168 to 169 atoms): 16 to 22 s each on one H200.", "RPBE single point, with a search for lower electronic states, in the DFT code, 5 runs (168 to 169 atoms): 18 to 43 s each on one H200.", "PBEsol single point, with a search for lower electronic states, in the DFT code (169 atoms): 26 s on one H100."]}